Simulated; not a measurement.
{"material": "amorphous Al₈₅Y₁₅ oxide", "nominal_atomic_percent": {"Al": 34.0, "O": 60.0, "Y": 6.0}, "how_its_cells_were_made": "The learned potential PET-MAD-S 1.6 cooled 6 melts of about 100 atoms (starting temperature 3200 to 3600 K) at 70 to 78 K/ps, with its pressure corrected to DFT's, to 45% of their starting temperature, and then to 300 K in a few ps. VASP, in r²SCAN+rVV10 without spin, then relaxed each glass's atoms and volume at 0 K. Springs kept the hot anions from pairing. So fast a quench leaves more disorder than a real glass has, and the composition may really crystallise or unmix.", "cell": "Number 4 of 6. One cell's values scatter about the glass's.", "atoms_in_the_cell": {"Al": 34, "O": 60, "Y": 6}, "structure": {"method": "A learned potential's quench, last relaxed in r²SCAN+rVV10 by our DFT code.", "cubic_cell_side_angstrom": 10.428, "positions_angstrom": {"Al": [[9.2, 8.08, 8.31], [9.65, 5.53, 6.5], [9.98, 3.18, 8.74], [1.12, 1.77, 5.95], [1.22, 3.44, 1.53], [5.15, 7.53, 2.41], [7.08, 9.26, 3.41], [3.61, 1.93, 0.28], [8.68, 2.67, 0.98], [6.64, 4.73, 5.05], [1.98, 4.25, 7.08], [0.36, 8.01, 0.27], [3.02, 1.75, 3.27], [2.52, 6.16, 1.95], [8.64, 10.09, 1.1], [5.9, 1.33, 1.77], [7.98, 5.1, 9.2], [7.52, 7.51, 0.12], [8.78, 2.83, 5.76], [2.72, 9.24, 1.65], [5.09, 5.37, 7.53], [5.04, 7.58, 5.56], [5.1, 8.28, 8.4], [9.34, 8.07, 5.13], [9.36, 0.77, 7.62], [1.27, 4.21, 4.43], [1.01, 0.84, 10.36], [5.61, 9.51, 0.54], [0.49, 7.27, 3.26], [4.09, 2.78, 6.05], [1.69, 5.17, 10.0], [6.16, 1.54, 4.8], [3.18, 0.49, 7.97], [7.17, 9.62, 6.52]], "O": [[5.52, 8.21, 3.99], [6.69, 5.04, 3.34], [6.19, 0.4, 3.31], [5.85, 3.25, 5.69], [3.69, 9.28, 8.44], [1.3, 5.64, 3.24], [7.89, 2.08, 4.45], [4.35, 1.68, 7.46], [8.09, 6.9, 8.96], [9.36, 6.65, 4.12], [2.16, 7.88, 2.67], [1.26, 9.58, 0.64], [9.46, 7.31, 6.7], [8.3, 4.61, 5.72], [8.7, 9.76, 2.81], [6.21, 8.48, 9.71], [2.06, 0.31, 6.65], [0.44, 8.63, 4.5], [2.53, 1.16, 9.42], [0.92, 5.28, 5.94], [7.02, 0.19, 0.76], [4.28, 6.06, 2.27], [2.6, 4.58, 0.98], [6.54, 0.75, 6.36], [8.5, 2.35, 7.49], [0.42, 8.1, 8.88], [3.34, 7.85, 5.85], [10.04, 7.14, 1.68], [0.59, 3.8, 10.17], [10.21, 1.18, 9.09], [7.39, 5.71, 0.55], [8.48, 9.64, 7.74], [5.91, 8.47, 6.86], [0.85, 2.91, 7.49], [1.45, 1.07, 4.25], [7.05, 2.71, 1.64], [8.95, 8.73, 0.03], [2.37, 3.17, 5.61], [1.9, 1.83, 1.15], [9.46, 4.86, 8.13], [7.84, 8.97, 5.04], [4.29, 8.52, 1.22], [3.83, 4.25, 7.14], [3.15, 10.41, 2.82], [5.65, 5.96, 5.9], [2.02, 3.28, 3.13], [4.27, 1.64, 4.66], [4.4, 2.4, 2.1], [9.92, 0.87, 5.98], [8.41, 3.37, 9.83], [9.62, 1.13, 1.14], [6.48, 4.65, 8.31], [4.84, 3.06, 10.01], [1.77, 6.8, 0.3], [1.91, 5.47, 8.35], [10.33, 3.09, 4.89], [9.82, 3.54, 2.06], [4.69, 0.55, 0.52], [6.75, 8.13, 1.8], [4.39, 6.72, 8.36]], "Y": [[2.3, 7.54, 7.81], [8.66, 5.43, 2.48], [9.79, 1.2, 3.59], [6.21, 2.47, 8.29], [2.42, 9.57, 4.71], [5.39, 4.29, 1.42]]}}, "density": {"method": "The volume that VASP's r²SCAN+rVV10 gave after the learned potential's quench.", "known_error": "It was 4% from the measured density (root mean square) in 45 oxide glasses and dense films.", "g_per_cm3": 3.53}, "thermal_conductivity": {"method": "Calculated by the harmonic theory of Allen and Feldman, in r²SCAN+rVV10 without spin, by our plane-wave PAW DFT code. That relaxed the cell's atoms again at its volume, to 0.003 eV/Å, and found its force constants by perturbation theory, at 500 eV and Γ. They were interpolated to 4×4×4 wavevectors, with the long-ranged forces of the Born charges. A mode's diffusivity sums its couplings to the others by the heat flux, and we gave that sum's delta function a Gaussian's standard deviation of 1.5 meV, which is four spacings of the lower half of the modes. The modes have Bose–Einstein statistics, and the structure is frozen at every temperature. Anharmonicity, the long free paths of sound waves, any electrons' heat and a film's interfaces are left out.", "known_error": "It usually reads low, and it failed its check on films. For about 55 bulk oxide glasses at room temperature, it gave a median 0.8 of the measured value, and 0.65 to 1.1 for eight in ten. About a quarter of those were measured as diffusivities, which we multiplied by our own heat capacities. For 19 oxide and nitride films the median was 0.8 too, but that range was 0.5 to 1.6, and it predicted the changes between one laboratory's films no better than assuming none. In–Zn and In–Ga–Zn oxides read 0.45 to 0.75, and no oxide of Hf or Zr could be checked. Other temperatures are nearly unchecked, and the cold values can be much lower still, as Si₃N₄'s was at 100 K.", "at_300_k_w_per_m_k": 1.32, "along_x_y_and_z_at_300_k_w_per_m_k": [1.27, 1.32, 1.36], "by_temperature_w_per_m_k": {"100 K": 0.496, "150 K": 0.791, "200 K": 1.02, "250 K": 1.19, "300 K": 1.32, "400 K": 1.48, "500 K": 1.57, "600 K": 1.63}}, "dielectric_response": {"method": "Perturbation theory in r²SCAN+rVV10 by our DFT code, on a shifted 2×2×2 mesh, with the ions' part from the harmonic modes at Γ. One soft mode can dominate that part in a cell.", "known_error": "These weren't themselves checked against measurements. In 356 oxide cells both constants were a median 2% above those of a method in VASP, whose static constant erred by about 25% against measured oxides. That one was 1.6 to 1.8 times too high for five of nine films with much La or Zr, and only 0.4 to 0.6 of the four highest measured constants, those of Nb₂O₅, SrTa₂O₆, LaLuO₃ and a bismuth borate.", "electronic_dielectric_constant": 2.98, "static_dielectric_constant": 10.2, "mean_born_charges_e": {"Al": 2.75, "O": -1.92, "Y": 3.63}}, "run_times": ["r²SCAN+rVV10 relaxation, perturbation theory with a field and Allen–Feldman sums in our DFT code (100 atoms): 430 s on 16 vCPUs (AMD EPYC)."]}